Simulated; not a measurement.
{"formula": "Tl3DyY2Se6", "space_group": "C2/m", "property": "effective masses", "method": {"name": "r²SCAN+rVV10 without spin–orbit coupling or phonons, as the bare bands' conductivity masses, averaged over each edge's carriers at 300 K", "program": "Our DFT code and BoltzTraP2 26.3.1", "known_error": "We have no test with 4f electrons in the core, and in our tests against HSE06 with spin–orbit coupling, r²SCAN's mean masses were 8% off for the electrons of 12 semiconductors and 13% off for the holes of nine, which were mostly too light."}, "notes": ["A carrier's mass is the harmonic mean over directions.", "The distance to the next band is the least at one k-point, among the states within 0.1 eV of the edge.", "Spin–orbit coupling on its heavy atoms can change the masses markedly.", "Real 4f levels, which are left out, can lie within the gap, and then take the place of a band edge.", "Coordinates of k are in the reciprocal axes of the conventional cell.", "The remaining notes are on the crystal's structure and ground state.", "Dy is calculated as trivalent, with its 4f electrons held in the core, so their moment and levels are left out. Its PAW file is pslibrary's, regenerated with an added f projector that was set by agreement with VASP.", "The gap in r²SCAN+rVV10 is typically 20 to 30% too narrow, by our tests.", "The ground state's values with spin–orbit coupling are our DFT code's without it, plus the changes that VASP finds in r²SCAN, since our DFT code can't add it with our PAW files that hold 4f electrons in the core."], "structure": {"cell": {"a": 7.165, "b": 12.411, "c": 8.055, "beta": 107.25}, "sites": [["Tl", "2a", 0, 0, 0], ["Tl", "4g", 0, 0.3333, 0], ["Dy", "2d", 0, 0.5, 0.5], ["Y", "4h", 0, 0.1667, 0.5], ["Se", "4i", 0.2361, 0, 0.7061], ["Se", "8j", 0.2351, 0.3337, 0.7061]], "relaxed_in": "r²SCAN+rVV10", "starting_structure": "a calculated one from the Alexandria database"}, "values": {"electron_mass_mₑ": 0.77, "electron_masses_by_direction_mₑ": {"along b": 0.56, "along a": 0.56, "normal to the ab plane": 3.2}, "electron_density_of_states_mass_mₑ": 3.3, "effective_density_of_conduction_states_at_300_K_per_cm3": 1.5e+20, "conduction_bottom_at": "near k = (0.07, 1, −0.08)", "distance_to_the_next_conduction_band_eV": 0.01, "hole_mass_mₑ": 0.28, "hole_masses_by_direction_mₑ": {"normal to the ab plane": 0.16, "along b": 0.44, "along a": 0.44}, "hole_density_of_states_mass_mₑ": 0.31, "effective_density_of_valence_states_at_300_K_per_cm3": 4.3e+18, "valence_top_at": "zone-boundary point k = (0, 0, 0.5)", "distance_to_the_next_valence_band_eV": 1.02}, "ground_state": {"method": "r²SCAN+rVV10", "program": "our DFT code", "energy_above_hull_meV_per_atom": 0, "magnetic_order_without_4f_moments": "none"}, "notes_on_the_results": {"notes": ["The interpolation failed our checks on a uniform k-mesh of 180 points, so these masses are from one of 448, with any finer points near the band edges."]}, "run_times": {"this_property": ["Our DFT code, r²SCAN+rVV10 single point with band energies, 12 runs (12 atoms, 30 k-points): from 11 s (bands at 55 k-points) to 78 s (bands at 750 k-points) on 16 vCPUs (Intel Xeon), summing to 7.3 min.", "Our DFT code, r²SCAN+rVV10 single point with band energies, 2 runs (12 atoms, 30 k-points, bands at 1 k-point): 10 to 12 s each on 4 vCPUs (Intel Xeon).", "BoltzTraP2, band interpolation and Boltzmann transport (12 atoms, 6 bands, 681 irreducible k-points): 27 s on 4 vCPUs (AMD EPYC).", "BoltzTraP2, band interpolation and Boltzmann transport (12 atoms, 6 bands, 2,023 irreducible k-points): 2.4 min on 32 vCPUs (Intel Xeon).", "Together these used 3.3 vCPU-hours."]}}